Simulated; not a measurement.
{"title": "A matched pair for the selective deposition of Ru: Ru(acac)₂(CO)₂, with BuSH as the inhibitor, on Cu(111) and on SiOCH", "precursor": "Ru(acac)₂(CO)₂ [bis(acetylacetonato)dicarbonylruthenium]", "inhibitor": "BuSH [butanethiol]", "co-reactant": "H₂ [hydrogen]", "series": ["Selective deposition: each precursor, after BuSH [butanethiol], on two surfaces. The first is bare Cu(111), and the second is methylated amorphous SiO₂ (a model of SiOCH), with 2.8 Si–CH₃ and 1.4 OH per nm²", "Selective deposition: Ru(acac)₂(CO)₂ [bis(acetylacetonato)dicarbonylruthenium], after each inhibitor, on two surfaces. The first is bare Cu(111), and the second is methylated amorphous SiO₂ (a model of SiOCH), with 2.8 Si–CH₃ and 1.4 OH per nm²"], "method": "Plane-wave PAW DFT, on periodic slabs. Learned potentials quenched any glass and proposed the poses and paths, and r²SCAN+rVV10 refined the lowest, so it gives the structures, bond lengths and charges. The other functionals' energies are single points on those structures, with hybrids only where the slab has a gap. A lower pose or path may exist, and only a few sorts of first reaction were searched. On a layer those were up to three sorts at what is left of the surface, and one attack on the inhibitor.", "known_errors": "Such calculations failed our test of whether they predict a measured selectivity. A kinetic rule, which we fixed beforehand, turned their energies into a call of growth on one surface, on the other, or with no selectivity. It was right for 22 of 50 published cases (44%), where always saying “no selectivity” is right for 25. Of the 25 selective cases it got 6 and had 3 backwards, and it called 9 of the other 25 selective. Where all the functionals agreed it was right for 19 of 38. On 24 further cases it got 11, as does that same guess. This tests the slabs, the energies and that rule together, and says nothing of any one energy's accuracy. The simpler comparisons of rates that are given here weren't tested themselves, and neither they nor the methods' agreement should be read as a forecast of whether or where a film grows. Each surface is one small, ideal patch, which is taken to stay as it is. A rate is that of the most reactive site that was found, however scarce, so a face with few such sites can seem as reactive as one with many. Steps, grain boundaries, dirt, later reactions, the precursor's decomposition in the gas and the growth of nuclei are left out, so a ratio of first steps' rates isn't a film's selectivity. This method's transition states missed our check against measurements: r²SCAN+rVV10 put 18 of 19, mostly of small molecules on silicon and metals, lower against the gas than experiments do, and was off by 0.38 eV on average (76% of their mean size, or 3.7 decades in a rate at 250 °C), and rev-vdW-DF2 by 0.30 eV (59%). A second check judged r²SCAN+rVV10's mean errors by pass marks that we fixed beforehand. Its measurements are mostly of small molecules, and its desorptions mostly of weakly bound ones, near 200 K. The 55 free-energy barriers to desorption from metals were 22% off, mostly too high, which passes, but is no better than guessing one value for all (rev-vdW-DF2 was 30% off, mostly too low, and misses). Without Au and Ag r²SCAN+rVV10's error is 32%, which would miss. The 31 on bare oxides and graphite were 18% off, which passes (rev-vdW-DF2 was 29% off, and misses). The 20 prefactors of desorption were 1.5 decades off, mostly too high, which only just passes, but is no better than guessing one value for all. The 16 free-energy barriers to a first reaction on metals were 26% off, mostly too low, which misses (rev-vdW-DF2 was 26% off, mostly too low, and misses). The 14 free-energy barriers to a layer's decomposition on metals were 51% off, mostly too high, which misses, and is no better than guessing one value for all (rev-vdW-DF2 was 50% off, and misses). The worst was four times too high, in a perfect layer that left its fragments no free site, and 3 more layers gave no value. The 10 chances that a precursor reacts at a collision were 4.2 decades off, too high in 8, which misses, and is no better than guessing one value for all (rev-vdW-DF2 was 4.0 decades off, too high in 8, and misses). About half of those references are our estimates from the dose that saturates a face, whereas the calculation is for its best site. The 12 chances that H₂ or CH₄ reacts at a collision with a metal were 1.6 decades off, too high in 12, which passes (rev-vdW-DF2 was 1.0 decades off, too high in 10, and passes). The 43 full layers' densities were 27% off, which misses. On metals the outcome was right for 42 of 43 molecules that react on heating, and 18 of 27 that leave whole, which misses. Another 5 of its slowest cases hadn't ended. No rate was checked for a precursor of Mo, Ru or Hf, on a native oxide, or for any precursor on a layer. The SiOCH slab may not be in its lowest form. ", "definitions": "Energies are electronic ones, in eV, with no zero-point term. A binding energy, a top and a reaction energy count from the surface and the molecule apart, and are negative where they lie lower. A reaction's top is its highest saddle, or what stands in for one, and its products may lie higher still. Its barrier is that top above the whole molecule's bound state, as it's given. No barrier was searched between that state and the gas or a path's start, so the desorption barrier is taken as the binding's size. A reaction's values are those of the site where its path was followed, and its product may lie lower at another. A table of the fastest reaction's rates takes each method's own fastest at each temperature. But on a layer each reaction's way in from the gas was followed too, and gives the top where it's the harder step. A layer's loss counts from the intact layer, with any co-reactant apart. It's that of one of the better-held molecules, so a weaker one may go sooner, and the last ones later. A method that has no value for it is given r²SCAN+rVV10's in the fates. Those and the uptakes are a freshly dosed layer's, before any co-reactant. A star marks what is bound to the surface, and ·H a molecule or ligand that has taken up a hydrogen.", "rates": {"about": "Rates are by transition-state theory, from each named method's energies on r²SCAN+rVV10's structures, with a value for each temperature. The spread is the range of the methods' logarithms. rev-vdW-DF2 and optB88-vdW are close kin, so their agreement shows little. Gases are ideal, with their translation, rigid rotation, symmetry number and spin. Calculated vibrations are r²SCAN+rVV10's harmonic ones, of the whole molecule and of the surface's light atoms that it engages. A small imaginary one counts as real, and any under 50 cm⁻¹ is raised to that. Estimated vibrations come from a rule of ours, which turns a gas's rigid motions into soft vibrations and is fitted to calculated ones, so their prefactors are only typical ones. On 919 calculated states, most of them outside that fit, it misses the free energy's thermal part by 12% on average (about 13-fold in a rate at 280 °C), and by far more with bulky ligands, so it's shifted to match a like calculated state where there is one. For a bulky precursor that is bonded or reacting on an insulator's layer, that shift instead comes from fits of ours to how tightly its structure is held, made on about 4,000 calculated states. With each face left out in turn, they miss those states' thermal part by 5% on average (about threefold in a rate at 250 °C). They're less sure in the most crowded states, and at a top that is no saddle. On a conductor's layer the same fits are used, and are less sure, since they were made on insulators. They're corrected there by half of their mean miss on the clean face, for that precursor or else for others. Every site is taken to cover 0.2 nm², to match the calculated one, to ignore its neighbours and to trap each molecule that strikes it while it's empty. Desorption follows from that by detailed balance. “At once” marks a constant over kT/h, about 10¹³ s⁻¹, where this theory fails and no spread is given. A reaction's rate is how fast an unreacted site is converted for good, if that were its only reaction. A product can fall back until its by-product leaves, or until a further step uses it up, which is assumed to take a second. Only the time that a site spends unreacted is counted, so a rate can exceed that step's. A layer's group that leaves as a molecule counts as lost only once it's in the gas. An H atom that splits off an arriving molecule on a metal is assumed not to return. The rate includes the wait for a molecule, so it can't exceed the collisions, and methods that all reach that limit may still differ on the barrier. Tunnelling, other conformers and a weakly bound molecule's free gliding are left out, so the spread isn't the whole error. These are single steps on an ideal face, and not rates of growth.", "celsius": [150, 250, 350], "pressures_Pa": {"precursor": 10, "inhibitor": 100, "co-reactant": 100}}, "surfaces": {"Cu(111)": {"is": "bare Cu(111)", "work_function_eV": {"r²SCAN+rVV10": 4.94}}, "SiOCH": {"is": "methylated amorphous SiO₂ (a model of SiOCH), with 2.8 Si–CH₃ and 1.4 OH per nm²", "note": "This is one patch of 1.5 nm² of one glass, whose sites differ from each other and from other patches'. It has strained small rings, and hollows about 5 Å deep. Its methyls are all on top, where a real low-k film also has them inside, and often pores.", "slab's_band_edges_from_the_vacuum_eV": {"r²SCAN+rVV10": {"highest_filled": -7.73, "lowest_empty": -1.43}, "HSE06-D3(BJ)": {"highest_filled": -8.57, "lowest_empty": -1.24}}}}, "precursor_on_the_clean_surfaces": {"Cu(111)": {"cell": "1.48 nm², 108 atoms before the gas, 3×3 k-points and 540 eV", "doubts": ["Some of these results are doubtful; see the notes after them."], "whole_molecule": {"held_by": "3 bonds between its Ru and the face's Cu and 2 bonds between its O and the face's Cu", "shortest_distances_Å": {"its Ru to the face's Cu": 2.64, "its O to the face's Cu": 2.06}, "its_most_stretched_bond": "Ru–O, by 109%", "bader_charge_of_the_bound_molecule_e": -0.83, "binding_energy_eV": {"r²SCAN+rVV10": -1.9, "rev-vdW-DF2": -1.12, "optB88-vdW": -1.38, "spread": "0.78 eV (41%)"}, "vibrations": "calculated"}, "fastest_reaction_by_r²SCAN+rVV10_at_250_C": {"equation": "Ru(acac)₂(CO)₂ → Ru(acac)(CO)₂* + acac*", "doubts": ["Some of these results are doubtful; see the notes after them."], "sort": "scission of its Ru–acac bond", "lengths_at_its_top_Å": {"Ru–O, parting": 2.86}, "bader_charge_of_the_gas's_atoms_at_its_end_e": -1.14, "reaction_energy_eV": {"r²SCAN+rVV10": -2.13, "rev-vdW-DF2": -1.27, "optB88-vdW": -1.54, "spread": "0.86 eV (40%)"}, "vibrations": "calculated", "log10_prefactor_per_second_at_250_C": 12.6, "notes_on_the_results": {"doubts": ["By r²SCAN+rVV10 at 250 °C its product mostly falls back, so its rate rests on the assumed further step, and would be higher if that is quicker, as when its parts move apart on the metal or one of them desorbs.", "One of its bonds parts where no saddle was located, so its saddle is that of another stage.", "Its reaction energy is that of a lower form of the product, to which no way was calculated."]}}, "other_reactions": [{"equation": "Ru(acac)₂(CO)₂ → C₁₂H₁₃O₆Ru* + H*, by C–H scission", "doubts": ["Its top is the highest structure on the lowest way through all that DFT's search calculated, and may be no true saddle."], "r²SCAN+rVV10": {"reaction_energy_eV": -1.49}}], "notes_on_the_results": {"doubts": ["The bound molecule has a bond far longer than in the gas (Ru–O, by 109%), so it's only loosely called whole. Its binding, and the barriers that count from it, are those of a molecule that has already opened or partly come apart."]}}, "SiOCH": {"cell": "1.45 nm², 109 atoms before the gas, 1×1 k-points and 540 eV", "doubts": ["Some of these results are doubtful; see the notes after them."], "whole_molecule": {"held_by": "1 hydrogen bond between its O and the face's H", "shortest_distances_Å": {"its O to the face's H": 1.87}, "bader_charge_of_the_bound_molecule_e": 0.02, "binding_energy_eV": {"r²SCAN+rVV10": -1.08, "rev-vdW-DF2": -0.96, "optB88-vdW": -1.36, "HSE06-D3(BJ)": -1.18, "ωB97M-V": -1.18, "spread": "0.40 eV (37%)"}, "vibrations": "calculated", "desorption": {"log10_prefactor_per_second_at_250_C": 19.8, "log10_rate_constant_per_second": {"r²SCAN+rVV10": [8.1, 10.4, 11.9], "rev-vdW-DF2": [9.5, 11.5, 12.8], "optB88-vdW": [4.8, 7.7, 9.6], "HSE06-D3(BJ)": [6.9, 9.4, 11.0], "ωB97M-V": [7.0, 9.4, 11.1], "spread": [4.7, 3.8, 3.2]}}}, "fastest_reaction_by_r²SCAN+rVV10_at_250_C": {"equation": "O–H* + Ru(acac)₂(CO)₂ → O–Ru(acac)(CO)₂* + Hacac (one of its paths)", "sort": "exchange of its acac with the face's O–H", "lengths_at_its_top_Å": {"O–H, parting": 1.0, "H–O, forming": 1.51, "Ru–O, forming": 2.65}, "reaction_energy_with_the_by_product_in_the_gas_eV": {"r²SCAN+rVV10": 0.92, "rev-vdW-DF2": 0.84, "optB88-vdW": 0.69, "HSE06-D3(BJ)": 0.62, "ωB97M-V": 0.91, "spread": "0.30 eV (33%)"}, "the_same_with_the_product_settled_to_a_lower_form_which_the_rates_do_not_use_eV": {"r²SCAN+rVV10": 0.8, "rev-vdW-DF2": 0.74, "optB88-vdW": 0.52, "HSE06-D3(BJ)": 0.44, "ωB97M-V": 0.71, "spread": "0.36 eV (45%)"}, "desorption_barrier_of_the_by_product_eV": {"r²SCAN+rVV10": 1.42, "rev-vdW-DF2": 1.21, "optB88-vdW": 1.48, "HSE06-D3(BJ)": 1.22, "ωB97M-V": 1.48, "spread": "0.27 eV (19%)"}, "vibrations": "calculated", "log10_prefactor_per_second_at_250_C": 12.7}, "other_reactions": [{"equation": "O–H* + Ru(acac)₂(CO)₂ → O–Ru(acac)(CO)₂* + Hacac (one of its paths)", "doubts": ["Some of these results are doubtful; see the notes after them."], "r²SCAN+rVV10": {"reaction_energy_with_the_by_product_in_the_gas_eV": 1.14, "the_same_with_the_product_settled_to_a_lower_form_which_the_rates_do_not_use_eV": 0.84}, "notes_on_the_results": {"doubts": ["Its rate has the by-product leave before the product takes its settled form. If the two go together, the reaction may last more readily than its rate says, by up to 2.6 decades in r²SCAN+rVV10 at 250 °C."]}}, {"equation": "Ru(acac)₂(CO)₂ → Ru(acac)₂(CO)* + CO", "r²SCAN+rVV10": {"reaction_energy_with_the_by_product_in_the_gas_eV": 0.68}}], "notes_on_the_results": {"doubts": ["D3's coefficients for Ru switch near these structures, by a step of about 0.10 eV for each such atom, so HSE06-D3(BJ)'s values are less sure."]}}}, "inhibitor_on_the_clean_surfaces": {"Cu(111)": {"cell": "0.88 nm², 64 atoms before the gas, 4×4 k-points and 510 eV", "whole_molecule": {"held_by": "1 bond between its S and the face's Cu", "shortest_distances_Å": {"its S to the face's Cu": 2.34}, "bader_charge_of_the_bound_molecule_e": 0.05, "binding_energy_eV": {"r²SCAN+rVV10": -1.14, "rev-vdW-DF2": -0.9, "optB88-vdW": -1.0, "spread": "0.24 eV (21%)"}, "vibrations": "calculated", "desorption": {"log10_prefactor_per_second_at_250_C": 17.3, "log10_rate_constant_per_second": {"r²SCAN+rVV10": [4.6, 7.0, 8.7], "rev-vdW-DF2": [7.4, 9.3, 10.6], "optB88-vdW": [6.3, 8.4, 9.9], "spread": [2.8, 2.3, 1.9]}}}, "fastest_reaction_by_r²SCAN+rVV10_at_250_C": {"equation": "BuSH → SBu* + H*, by S–H scission", "doubts": ["Some of these results are doubtful; see the notes after them."], "sort": "scission of its S–H bond", "lengths_at_its_top_Å": {"S–H, parting": 1.67}, "bader_charge_of_the_gas's_atoms_at_its_end_e": -0.68, "reaction_energy_eV": {"r²SCAN+rVV10": -1.89, "rev-vdW-DF2": -1.42, "optB88-vdW": -1.44, "spread": "0.47 eV (25%)"}, "vibrations": "calculated", "log10_prefactor_per_second_at_250_C": 13.1, "notes_on_the_results": {"doubts": ["Its reaction energy is that of a lower form of the product, to which no way was calculated."]}}, "other_reactions": [{"equation": "BuSH → SH* + C₄H₉*", "doubts": ["Some of these results are doubtful; see the notes after them."], "r²SCAN+rVV10": {"reaction_energy_eV": -1.34}, "notes_on_the_results": {"doubts": ["At 250 °C its product mostly falls back.", "Its reaction energy is that of a lower form of the product, to which no way was calculated."]}}]}, "SiOCH": {"cell": "1.45 nm², 109 atoms before the gas, 1×1 k-points and 540 eV", "whole_molecule": {"held_by": "1 hydrogen bond between its S and the face's H and 1 hydrogen bond between its H and the face's O", "shortest_distances_Å": {"its S to the face's H": 2.22, "its H to the face's O": 2.27}, "bader_charge_of_the_bound_molecule_e": 0.06, "binding_energy_eV": {"r²SCAN+rVV10": -0.76, "rev-vdW-DF2": -0.75, "optB88-vdW": -0.96, "HSE06-D3(BJ)": -0.87, "ωB97M-V": -0.77, "spread": "0.21 eV (28%)"}, "vibrations": "calculated", "desorption": {"log10_prefactor_per_second_at_250_C": 16.9, "log10_rate_constant_per_second": {"r²SCAN+rVV10": [9.3, 10.8, 11.7], "rev-vdW-DF2": [9.4, 10.8, 11.8], "optB88-vdW": [6.8, 8.8, 10.1], "HSE06-D3(BJ)": [7.9, 9.6, 10.8], "ωB97M-V": [9.1, 10.6, 11.6], "spread": [2.6, 2.0, 1.7]}}}, "fastest_reaction_by_r²SCAN+rVV10_at_250_C": {"equation": "OH* + BuSH → SBu* + H₂O", "sort": "condensation of its S–H with the face's O–H group", "lengths_at_its_top_Å": {"S–H, parting": 1.76, "Si–O, parting": 1.8, "H–O, forming": 1.11, "Si–S, forming": 2.4}, "reaction_energy_with_the_by_product_in_the_gas_eV": {"r²SCAN+rVV10": 0.29, "rev-vdW-DF2": 0.25, "optB88-vdW": 0.14, "HSE06-D3(BJ)": 0.13, "ωB97M-V": 0.24, "spread": "0.16 eV (55%)"}, "desorption_barrier_of_the_by_product_eV": {"r²SCAN+rVV10": 0.32, "rev-vdW-DF2": 0.26, "optB88-vdW": 0.31, "HSE06-D3(BJ)": 0.26, "ωB97M-V": 0.28, "spread": "0.06 eV (19%)"}, "vibrations": "calculated and estimated", "log10_prefactor_per_second_at_250_C": 11.5}, "other_reactions": [{"equation": "BuSH → SBu* + H*, by S–H scission, opening one of the face's Si–O bonds", "r²SCAN+rVV10": {"reaction_energy_eV": -0.4}, "notes_on_the_results": {"doubts": ["At 250 °C its product mostly falls back."]}}]}}, "inhibitor_layers": {"Cu(111)": {"form": "a layer of C₄H₉S from BuSH, held by S–Cu bonds (BuSH → C₄H₉S* + ½ H₂)", "molecules_in_the_cell": 9, "molecules_per_nm2": 6.1, "height_Å": 7.9, "bonds_to_the_face": {"S–Cu": {"for_each_molecule": 3.0, "mean_Å": 2.31}}, "share_of_the_face_hidden_from_above": 0.97, "widest_opening_from_above_Å": 0.4, "widest_opening_with_one_missing_Å": 2.2, "energy_of_adding_the_first_eV": {"r²SCAN+rVV10": -1.59, "rev-vdW-DF2": -1.2, "optB88-vdW": -1.23, "spread": "0.39 eV (25%)"}, "loss_by_heat": {"equation": "C₄H₉S* → C₄H₉* + S*", "doubts": ["Some of these results are doubtful; see the notes after them."], "reaction_energy_eV": {"r²SCAN+rVV10": 1.39, "rev-vdW-DF2": 1.29, "optB88-vdW": 1.25, "spread": "0.14 eV (10%)"}, "vibrations": "calculated and estimated", "log10_rate_of_crossing_its_top_per_molecule_per_second": {"r²SCAN+rVV10": [-5.1, -1.6, 0.7], "rev-vdW-DF2": [-3.7, -0.5, 1.7], "optB88-vdW": [-3.4, -0.3, 1.9], "spread": [1.7, 1.3, 1.2]}, "notes_on_the_results": {"doubts": ["By r²SCAN+rVV10 at 250 °C its product mostly falls back, so its rate of crossing is an upper limit on its decomposing by this path.", "In C₄H₉S* → C₄H₉* + S* nothing was followed to the gas. Its products lie where the path ended, which may be far above their lowest places. So the molecule may decompose nearly as fast as it crosses that top."]}}, "loss_by_H₂": {"equation": "C₄H₉S* + H₂ → BuSH + H*", "reaction_energy_with_the_by_product_in_the_gas_eV": {"r²SCAN+rVV10": 1.69, "rev-vdW-DF2": 1.47, "optB88-vdW": 1.7, "spread": "0.23 eV (14%)"}, "the_same_with_the_product_settled_to_a_lower_form_which_the_rates_do_not_use_eV": {"r²SCAN+rVV10": 1.4, "rev-vdW-DF2": 1.22, "optB88-vdW": 1.45, "spread": "0.23 eV (16%)"}, "vibrations": "calculated", "notes_on_the_results": {"doubts": ["This is of H₂'s binding. No bound state of the whole molecule was found."]}}}, "SiOCH": {"no_layer": "No layer was built, since by r²SCAN+rVV10 the whole molecule leaves within a second even at 100 °C, and no reaction that was found would leave a lasting product within an hour at 1 kPa and up to 400 °C."}}, "precursor_on_a_full_layer": {"Cu(111)": {"note": "These take the layer as given, though r²SCAN+rVV10 doesn't show it to stay at 350 °C.", "cell": "1.48 nm², with 234 atoms in the slab and its layer, 2×2 k-points and a cutoff of 540 eV", "not_searched": ["The clean face's reaction Ru(acac)₂(CO)₂ → C₁₂H₁₃O₆Ru* + H*, by C–H scission wasn't searched here."], "whole_molecule": {"held_by": "no bond or hydrogen bond, going by distances", "shortest_distances_Å": {"its O to an inhibitor's H": 2.58}, "height_of_its_Ru_above_the_undisturbed_layer's_highest_heavy_atom_Å": 4.2, "bader_charge_of_the_bound_molecule_e": 0.0, "binding_energy_eV": {"r²SCAN+rVV10": -0.4, "rev-vdW-DF2": -0.36, "optB88-vdW": -0.63, "spread": "0.27 eV (68%)"}, "vibrations": "estimated", "desorption": {"log10_rate_constant_per_second": {"r²SCAN+rVV10": ["at once", "at once", "at once"], "rev-vdW-DF2": ["at once", "at once", "at once"], "optB88-vdW": [12.6, "at once", "at once"]}}}}}, "comparison": {"about": "These are calculated steps on ideal slabs, and no forecast of whether or where a film grows, even where the methods agree. A rule that we built on such steps called 22 of 50 published cases of selective deposition rightly (44%), where always saying “no selectivity” gets 25. What follows comes from the same states as the rates above. The precursor's uptake is how often an empty site gains it for at least a second. Where the bound molecule stays that long, every collision is assumed to count, less any that a calculated saddle before that state turns back. Otherwise it's the collisions times the chance of its likeliest reaction that leaves its central atom there. It has a range where a product can fall back or carry that atom off, or where the whole molecule, if it ignored its neighbours, would fill most sites but leaves within a second, as the further step that uses that state up takes a second or no time. Where r²SCAN+rVV10 has a by-product leave within that second, its calculated exit is the further step, and gives no range. By our own criterion the inhibitor stays where a lone molecule takes the layer's form within 100 s at 100 Pa, and then can't return to the gas within a second. A form that loses an H to a metal, or an acidic one to a bare metallic nitride's N or a metal's adsorbed O (whose hop to the metal is assumed), stays instead unless it's over 0.2 eV uphill in free energy, with that H adsorbed or gone as H₂ at 0.1 Pa, and always where we lack the H's energy. The layer is then taken to be complete, unless heat removes one of its molecules, or takes one over the top of a scission on a metal (other than a β hydrogen's), within a second, which may only thin it, and the precursor then has no rate. Nor has it where a form that wouldn't last crosses such a top, or loses one of two fragments other than H, sooner than it returns to the gas. Otherwise, where no form stays the surface is taken to be clean, though a few molecules may still break there, and where only another form does, whose layer wasn't calculated, the precursor has no rate. A layer is full by our own cut-off on what a further molecule gains, and a missing molecule's site is as it was before the inhibitor came. Further bonds, cross-links and reactions of a molecule's leftover ligands are left out, and only a few sorts of loss were searched. A form that has given off a by-product is assumed not to return, though on a hydroxylated oxide it might, by taking a neighbouring OH's proton.", "the_inhibitor's_fate": {"Cu(111)": {"r²SCAN+rVV10": ["stays", "stays", "may decompose"], "rev-vdW-DF2": ["stays", "stays", "may decompose"], "optB88-vdW": ["stays", "stays", "thins or decomposes"]}, "SiOCH": {"r²SCAN+rVV10": ["reacts too slowly to stay", "reacts too slowly to stay", "reacts too slowly to stay"], "rev-vdW-DF2": ["reacts too slowly to stay", "reacts too slowly to stay", "reacts too slowly to stay"], "optB88-vdW": ["reacts too slowly to stay", "reacts too slowly to stay", "reacts too slowly to stay"], "HSE06-D3(BJ)": ["reacts too slowly to stay", "reacts too slowly to stay", "reacts too slowly to stay"], "ωB97M-V": ["reacts too slowly to stay", "reacts too slowly to stay", "reacts too slowly to stay"]}}, "log10_of_the_precursor's_uptake_on_Cu(111)_over_that_on_SiOCH": {"without the inhibitor": {"r²SCAN+rVV10": ["10.5 to 12.1", 10.6, 9.6], "rev-vdW-DF2": ["9.2 to 12.4", "5.4 to 11.4", "3.6 to 10.6"], "optB88-vdW": ["6.2 to 8.9", "4.5 to 7.9", "1.7 to 7.4"], "spread": [4.3, 6.1, 7.9]}}, "at_250_C": {"the inhibitor": "By r²SCAN+rVV10, on Cu(111) the inhibitor stays, and on SiOCH it reacts too slowly to stay. On Cu(111) heat breaks up a better-held molecule of the layer in very roughly 10^2 s (C₄H₉S* → C₄H₉* + S*, +1.4 eV), though its fragments lie so high, where its path ended, that they would nearly always rejoin. What that leaves can differ from the calculated gap.", "without the inhibitor": "By r²SCAN+rVV10, on Cu(111) the precursor is taken up by reacting (Ru(acac)₂(CO)₂ → Ru(acac)(CO)₂* + acac*), at about 10^4 s⁻¹. On Cu(111) that uptake is an empty site's, but most sites hold the whole molecule, and so react at about 10^3 s⁻¹. On Cu(111) part of that reaction's way has no calculated top, so the rate may be too high. On SiOCH the precursor is taken up by reacting (O–H* + Ru(acac)₂(CO)₂ → O–Ru(acac)(CO)₂* + Hacac (one of its paths)), at about 10^-7 s⁻¹. Its calculated uptake is at least tenfold faster on Cu(111) by all 3 methods."}}, "run_times": {"about": "Measured hours of all the calculations that this pair draws on, most of which other records share. A card is a GPU.", "programs": ["dft", "dft", "PET-MAD-S 1.6.0", "dft-python", "simple-dftd3 1.7"], "r²SCAN+rVV10": {"core_hours": 3708.7}, "rev-vdW-DF2": {"core_hours": 290.6}, "optB88-vdW": {"core_hours": 277.38}, "HSE06-D3(BJ)": {"core_hours": 26.07, "card_hours": 0.04}, "ωB97M-V": {"core_hours": 126.62, "card_hours": 0.08}, "searches, and other runs": {"core_hours": 1250.0, "card_hours": 0.23}}}